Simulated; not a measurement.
{"formula": "GdPdBi", "space_group": "F-43m", "property": "the elastic constants, and the bulk, shear and Young's moduli, in HSE06", "method": {"name": "small strains in HSE06, starting from the crystal as relaxed in HSE06", "program": "dft", "run_in": "HSE06", "as_run": ["The DFT code strained the relaxed crystal in HSE06. Its stresses aren't corrected for its coarse k-mesh, since r²SCAN may not hold this insulator's state."], "in_general": "The crystal is relaxed in HSE06, with D3 dispersion if its ground state is in HSE06+D3 or has layers, chains or molecules, and strained slightly along each independent direction, in its magnetic order. Each cell's atoms are relaxed on a coarse k-mesh, and r²SCAN's change of stress on a fine one corrects for that, except in magnetic, correlated or nearly gapless insulators. The moduli are Hill's means at 0 K. The DFT code relaxes the crystal and each strained cell's atoms, and gives the stresses. Our own scripts combine them and fit the constants."}, "notes": ["The DFT code strained the relaxed crystal in HSE06. Its stresses aren't corrected for its coarse k-mesh, since r²SCAN may not hold this insulator's state."], "values": {"bulk_modulus_in_HSE06_in_GPa": 84, "shear_modulus_in_HSE06_in_GPa": 42, "Young's_modulus_in_HSE06_in_GPa": 108}, "structure": {"cell": {"a": 6.723}, "sites": [["Gd", "4a", 0, 0, 0], ["Pd", "4c", 0.25, 0.25, 0.25], ["Bi", "4b", 0.5, 0.5, 0.5]], "relaxed_in": "HSE06", "starting_structure": "a calculated one from the Materials Project"}, "notes_on_the_results": {"notes": ["Elastic constants in GPa (atoms relaxed under strains of about 1%, averaged over magnetic domains): C₁₁ = 138, C₁₂ = 56.7, C₄₄ = 43.1.", "A polycrystal, by Hill's mean: bulk modulus 83.7 GPa, shear modulus 42.0 GPa, Young's modulus 108 GPa, Poisson's ratio 0.28."]}, "run_times": {"this_calculation": ["HSE06 relaxation in a fixed cell for the elastic constants, 5 runs (6 atoms, 64 k-points, spin-polarised): from 17 s (2 steps) to 42 s (3 steps) on 16 vCPUs, summing to 2.5 min."]}}